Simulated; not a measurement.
{"material": "amorphous SiO₂/largely crystalline HfO₂ with an oxide layer of 50% Nb and 50% Tm, at 10.9×10¹⁴ cations/cm²", "family": "thinner and thicker dipole layers between amorphous silica and largely crystalline hafnia", "design": {"dopant": "Nb", "codopant": "Tm", "share": 50, "cations": 12}, "added_cations_1e14_per_cm2": {"Nb": 5.44, "Tm": 5.44}, "method": "Learned potentials made this structure. NEP89 quenched the two films, and PET-MAD relaxed them, and then, with every mass set to 25 u, melted the middle of the stack at 5000 K, held it at 3200 K for 4.5 ps, cooled it to 1400 K in 9 ps and then to 100 K, and relaxed it. r²SCAN in our DFT code at 500 eV (PAW, Γ point, dipole correction) then relaxed it for up to 12 steps, towards 0.12 eV/Å. Atoms tagged 0 stayed where the potentials put them, and those tagged 2 moved as one body. The undoped stacks' and crystalline oxides' values were calculated beforehand in our DFT code, with the same PAW files. A threshold shift is the vacuum step of a blank, which is the same stack with a layer of HfO₂, less this stack's. The learned potential is poor for open 4f shells, so it melted Lu in place of Tm, and only the DFT relaxation tells the two apart. There Tm is trivalent, with its 4f electrons held in the core, so their levels are left out of the gap. The blank's layer has as many cations as this one. What HSE06 adds to the blank is taken from a blank with eight. No cell was tested for whether bonds still join the silica to the hafnia.", "check_against_measurements": "At this dose the method failed its check. With La, Al and Y, mean shifts from the blank were 0.37 V off, where predicting no shift gives 0.29, though the three came out in the measured order. From the stack with no layer, which wasn't the check's zero, they were 0.20 V off. The measured values were interpolated or scaled from other doses, and the other elements and quantities are unchecked at this one. No measured shift was compared for Nb. No measured shift was compared for Tm.", "limits": "There is no silicon channel, gate metal or fixed charge, and the layer was put at the interface by hand. The potentials have no explicit long-range electrostatics. PET-MAD's energies favour large dipoles more than r²SCAN's do, so it probably exaggerates differences between layers. The slab's free faces can set its gap. The melt's height is fixed by an assumed volume for each oxide, which the added thickness mostly repeats.", "note": "This is one small glass. Its step scatters from glass to glass by 0.6 to 1.2 V, depending on the layer, so only the mean of many is a prediction. A state's shares are as our DFT code divides it among the atoms, and another division would give other shares.", "caution": "Some of these results are doubtful; see the notes after them.", "zero_of_the_shifts": "The blank only adds HfO₂ to HfO₂, which should shift nothing, yet its vacuum step lies 0.41 ± 0.05 V from that of the stack with no layer, for an unknown cause. So the zero of these shifts is unsure by about that much, and those from the blank were mostly more negative than the measured ones. This layer's mean shift is negative from the blank and positive from the stack with no layer, so the calculation doesn't show which way it moves a threshold.", "threshold_shift_of_all_cells_V": {"mean": -0.107, "standard_error": 0.078, "cells": 128, "mean_from_the_stack_with_no_layer": 0.303}, "r2SCAN": {"vacuum_step_hafnia_less_silica_eV": -1.47, "slab_gap_eV": 3.375, "highest_filled_state_shares": {"O": 0.95, "Si": 0.0, "Hf": 0.03, "Tm": 0.01, "Nb": 0.01}, "lowest_empty_state_shares": {"O": 0.33, "Si": 0.0, "Hf": 0.06, "Tm": 0.0, "Nb": 0.61}, "threshold_shift_V": -0.369, "largest_force_left_eV_per_angstrom": 0.094, "dopants": {"Nb": {"effective_coordination_number": 4.74, "oxygen_bond_angstrom": 1.923, "share_of_its_oxygens_on_Si": 0.17, "share_of_its_oxygens_on_Hf": 0.63}, "Tm": {"effective_coordination_number": 5.52, "oxygen_bond_angstrom": 2.225, "share_of_its_oxygens_on_Si": 0.44, "share_of_its_oxygens_on_Hf": 0.5}}, "Si_O_Si_bridges": 41, "oxygens_on_one_Si": 14, "O_O_bonds": 0}, "structure_from_the_learned_potentials": {"cell_angstrom": [10.5, 10.5, 31.0], "elements": "O O O O O Si Si O O O O O O O Si O O Si O O O Si Si Si Si O O Si O O O Si O Si O O O O O O O Si O O O Si O Si O O Si Si O O Si O Si O O Si Si O O O Si O Si O O Si O Si O O O O Hf Hf O Hf Hf O O O O O O O O Hf O O Hf Hf O Hf O Hf Hf O O O Hf O Hf Hf O Hf O Hf O O O O Hf O Hf Hf O Hf O Hf O Hf O O O O O O O O O O O O O O O Hf Hf Hf O O O Tm O O O O Tm Nb O O O O O O Nb O Nb Tm O Tm O Nb O Nb Tm O O Tm O O O Nb O O O O", "tags": "000100001100000111100001011101001111100100100110101111101101001110011110211212212211111222212122211111211222112122121222111211122212112221212112111111111111111111111111111111111111", "positions_angstrom": [[8.595, 2.858, 5.355], [7.49, 2.323, 7.665], [4.572, 2.184, 7.949], [3.04, 7.866, 16.084], [8.938, 7.068, 8.606], [7.246, 3.088, 6.256], [4.482, 1.883, 6.36], [7.182, 4.684, 6.538], [7.535, 3.446, 12.044], [4.7, 0.184, 9.613], [0.291, 10.341, 8.019], [3.583, 8.041, 5.903], [9.866, 8.601, 6.313], [5.073, 6.066, 6.467], [10.054, 2.414, 5.957], [2.211, 3.995, 11.95], [0.962, 6.048, 12.595], [4.742, 1.759, 9.488], [3.495, 2.411, 10.322], [5.875, 2.416, 5.676], [7.478, 7.368, 6.504], [3.532, 6.531, 6.507], [8.811, 2.454, 8.587], [2.795, 6.354, 16.592], [6.568, 6.095, 7.041], [8.665, 3.69, 9.56], [1.459, 5.721, 15.959], [3.587, 3.838, 11.049], [2.935, 6.519, 8.027], [3.571, 5.023, 9.962], [10.207, 0.818, 5.619], [3.209, 9.513, 6.49], [4.942, 3.979, 11.917], [1.073, 9.148, 10.931], [2.141, 10.188, 10.322], [1.586, 7.61, 10.63], [8.99, 1.138, 9.507], [2.65, 5.409, 5.693], [6.499, 6.269, 8.662], [6.052, 2.252, 10.316], [4.184, 0.282, 6.115], [2.167, 3.931, 6.234], [1.016, 5.225, 9.909], [8.343, 9.506, 8.132], [10.048, 2.59, 7.567], [7.665, 6.817, 9.705], [1.314, 8.864, 12.583], [9.527, 10.202, 9.029], [8.187, 5.753, 10.842], [0.786, 3.398, 5.531], [1.957, 7.35, 12.233], [9.287, 0.328, 15.958], [10.085, 9.451, 10.376], [4.095, 8.442, 10.579], [0.86, 4.847, 11.472], [2.064, 4.099, 7.868], [3.525, 9.582, 9.645], [0.993, 3.295, 14.625], [1.741, 9.798, 5.895], [8.565, 4.215, 11.066], [8.673, 8.107, 7.337], [3.147, 9.31, 8.093], [3.377, 10.432, 13.988], [0.177, 0.783, 15.143], [1.076, 2.141, 15.706], [3.262, 2.797, 5.829], [2.335, 5.307, 8.939], [6.978, 7.9, 10.645], [2.904, 6.545, 18.192], [6.08, 2.769, 11.873], [9.975, 9.967, 17.148], [0.245, 10.005, 6.429], [3.942, 2.844, 25.579], [5.058, 2.734, 21.867], [9.286, 5.07, 16.201], [1.5, 2.843, 25.639], [8.644, 0.872, 21.461], [2.649, 4.593, 25.214], [9.15, 8.092, 23.625], [0.89, 9.973, 20.403], [0.061, 6.342, 24.115], [9.19, 9.848, 25.575], [2.477, 9.943, 17.435], [5.096, 4.628, 20.121], [5.057, 6.396, 21.973], [2.41, 1.347, 19.859], [9.107, 10.156, 19.834], [9.19, 2.847, 25.578], [6.748, 2.845, 25.632], [2.648, 1.092, 25.213], [6.429, 1.095, 23.814], [7.659, 9.475, 21.85], [7.895, 4.594, 25.206], [3.674, 4.637, 21.507], [1.5, 9.841, 25.638], [0.063, 2.844, 24.109], [9.152, 1.101, 23.621], [6.775, 1.515, 17.43], [3.736, 1.065, 21.523], [4.957, 9.847, 21.845], [8.589, 1.726, 16.411], [6.66, 3.638, 16.576], [2.649, 8.091, 25.215], [4.946, 7.93, 19.895], [6.282, 6.289, 20.257], [5.311, 6.345, 24.105], [6.425, 4.595, 23.815], [7.896, 8.094, 25.207], [8.051, 2.855, 21.628], [6.473, 3.027, 20.197], [3.902, 1.095, 23.627], [0.044, 7.181, 17.93], [6.749, 6.345, 25.63], [3.942, 9.847, 25.584], [6.307, 9.663, 20.004], [3.9, 8.099, 23.628], [3.595, 8.159, 21.498], [7.898, 1.095, 25.204], [1.177, 1.094, 23.823], [0.064, 9.842, 24.108], [2.573, 6.402, 21.478], [9.046, 4.675, 21.461], [2.547, 2.825, 21.91], [5.311, 2.844, 24.106], [2.347, 4.354, 19.904], [7.784, 6.476, 21.782], [0.062, 3.304, 22.037], [1.175, 4.595, 23.828], [1.502, 6.342, 25.645], [3.945, 6.345, 25.581], [10.275, 8.095, 20.101], [6.75, 9.845, 25.633], [6.066, 8.615, 13.806], [2.398, 9.975, 21.789], [9.147, 4.601, 23.622], [3.898, 4.599, 23.625], [9.19, 6.344, 25.586], [7.902, 2.461, 18.803], [1.177, 8.089, 23.826], [9.004, 8.765, 18.394], [5.311, 9.846, 24.109], [3.714, 8.57, 18.096], [7.183, 10.119, 18.151], [6.427, 8.096, 23.816], [5.714, 1.662, 12.992], [5.368, 7.768, 11.979], [8.054, 9.984, 15.289], [7.605, 7.927, 19.76], [0.01, 1.373, 20.472], [2.322, 8.49, 19.785], [1.844, 9.573, 15.328], [4.362, 1.404, 14.441], [0.67, 2.55, 17.227], [3.367, 6.869, 12.819], [3.797, 3.123, 14.198], [2.573, 1.494, 15.856], [5.282, 2.278, 18.65], [5.171, 1.12, 16.148], [1.163, 2.945, 20.544], [3.946, 5.306, 16.019], [10.053, 6.761, 16.196], [9.352, 3.522, 17.657], [5.435, 8.643, 16.711], [2.417, 4.692, 14.188], [10.31, 4.31, 19.719], [5.886, 5.276, 16.501], [8.358, 7.741, 16.641], [6.768, 8.45, 15.489], [1.254, 6.37, 19.761], [6.066, 6.094, 18.09], [4.546, 10.262, 19.07], [3.449, 1.313, 17.9], [10.279, 6.357, 21.922], [6.733, 0.987, 20.644], [6.611, 6.433, 15.242], [8.9, 8.039, 21.55], [0.3, 8.001, 15.034], [10.239, 9.742, 22.052], [10.02, 4.046, 11.762], [7.638, 4.783, 19.956]]}, "structure_after_r2SCAN": {"cell_angstrom": [10.5, 10.5, 31.0], "elements": "O O O O O Si Si O O O O O O O Si O O Si O O O Si Si Si Si O O Si O O O Si O Si O O O O O O O Si O O O Si O Si O O Si Si O O Si O Si O O Si Si O O O Si O Si O O Si O Si O O O O Hf Hf O Hf Hf O O O O O O O O Hf O O Hf Hf O Hf O Hf Hf O O O Hf O Hf Hf O Hf O Hf O O O O Hf O Hf Hf O Hf O Hf O Hf O O O O O O O O O O O O O O O Hf Hf Hf O O O Tm O O O O Tm Nb O O O O O O Nb O Nb Tm O Tm O Nb O Nb Tm O O Tm O O O Nb O O O O", "tags": "000100001100000111100001011101001111100100100110101111101101001110011110211212212211111222212122211111211222112122121222111211122212112221212112111111111111111111111111111111111111", "positions_angstrom": [[8.595, 2.858, 5.355], [7.49, 2.323, 7.665], [4.572, 2.184, 7.949], [3.098, 8.255, 15.892], [8.938, 7.068, 8.606], [7.246, 3.088, 6.256], [4.482, 1.883, 6.36], [7.182, 4.684, 6.538], [7.627, 3.465, 12.012], [4.754, 0.2, 9.606], [0.291, 10.341, 8.019], [3.583, 8.041, 5.903], [9.866, 8.601, 6.313], [5.073, 6.066, 6.467], [10.054, 2.414, 5.957], [2.303, 4.105, 11.926], [1.019, 6.156, 12.556], [4.791, 1.777, 9.48], [3.573, 2.423, 10.368], [5.875, 2.416, 5.676], [7.478, 7.368, 6.504], [3.532, 6.531, 6.507], [8.811, 2.454, 8.587], [2.877, 6.751, 16.425], [6.568, 6.095, 7.041], [8.733, 3.713, 9.543], [1.541, 6.087, 15.831], [3.661, 3.887, 11.019], [2.935, 6.519, 8.027], [3.609, 5.024, 9.897], [10.207, 0.818, 5.619], [3.209, 9.513, 6.49], [5.062, 4.09, 11.797], [1.115, 9.23, 10.881], [2.179, 10.267, 10.271], [1.619, 7.688, 10.575], [8.986, 1.138, 9.504], [2.65, 5.409, 5.693], [6.499, 6.269, 8.662], [6.132, 2.305, 10.232], [4.184, 0.282, 6.115], [2.167, 3.931, 6.234], [1.037, 5.284, 9.917], [8.343, 9.506, 8.132], [10.048, 2.59, 7.567], [7.67, 6.826, 9.693], [1.403, 8.972, 12.52], [9.527, 10.202, 9.029], [8.204, 5.78, 10.834], [0.786, 3.398, 5.531], [2.006, 7.454, 12.172], [9.361, 0.745, 15.715], [10.103, 9.484, 10.381], [4.108, 8.476, 10.571], [0.921, 4.912, 11.484], [2.064, 4.099, 7.868], [3.557, 9.622, 9.625], [1.084, 3.683, 14.482], [1.741, 9.798, 5.895], [8.641, 4.258, 11.042], [8.673, 8.107, 7.337], [3.147, 9.31, 8.093], [3.385, 10.682, 13.789], [0.236, 1.179, 14.88], [1.163, 2.479, 15.494], [3.262, 2.797, 5.829], [2.335, 5.307, 8.939], [7.009, 7.945, 10.614], [3.016, 6.957, 18.016], [6.164, 2.852, 11.775], [10.087, 10.366, 16.874], [0.245, 10.005, 6.429], [4.089, 3.304, 25.321], [5.196, 3.191, 21.614], [9.323, 5.42, 16.01], [1.648, 3.304, 25.381], [8.777, 1.327, 21.197], [2.797, 5.053, 24.956], [9.297, 8.553, 23.367], [1.029, 10.44, 20.149], [0.208, 6.802, 23.857], [9.338, 10.308, 25.317], [2.52, 10.338, 17.276], [5.228, 5.083, 19.87], [5.218, 6.851, 21.72], [2.536, 1.797, 19.639], [9.234, 10.616, 19.562], [9.337, 3.307, 25.32], [6.896, 3.305, 25.374], [2.796, 1.553, 24.955], [6.577, 1.556, 23.556], [7.803, 9.943, 21.611], [8.043, 5.055, 24.948], [3.82, 5.09, 21.262], [1.647, 10.301, 25.38], [0.21, 3.305, 23.851], [9.3, 1.561, 23.363], [6.855, 1.97, 17.151], [3.889, 1.505, 21.278], [5.106, 10.295, 21.597], [8.716, 2.153, 16.201], [6.645, 3.989, 16.217], [2.796, 8.552, 24.957], [5.069, 8.36, 19.637], [6.424, 6.737, 20.0], [5.458, 6.805, 23.847], [6.573, 5.056, 23.557], [8.044, 8.554, 24.949], [8.185, 3.307, 21.362], [6.593, 3.476, 19.934], [4.049, 1.556, 23.369], [0.108, 7.547, 17.736], [6.897, 6.806, 25.372], [4.09, 10.308, 25.326], [6.415, 10.127, 19.719], [4.048, 8.559, 23.37], [3.736, 8.607, 21.255], [8.046, 1.556, 24.946], [1.325, 1.554, 23.565], [0.212, 10.303, 23.85], [2.733, 6.849, 21.263], [9.183, 5.119, 21.207], [2.688, 3.265, 21.687], [5.459, 3.305, 23.848], [2.477, 4.804, 19.692], [7.94, 6.936, 21.533], [0.203, 3.75, 21.791], [1.323, 5.056, 23.57], [1.649, 6.802, 25.388], [4.092, 6.805, 25.324], [10.395, 8.567, 19.859], [6.897, 10.306, 25.375], [6.081, 9.089, 13.68], [2.542, 10.448, 21.548], [9.294, 5.061, 23.364], [4.045, 5.059, 23.367], [9.338, 6.804, 25.328], [7.981, 2.923, 18.526], [1.325, 8.549, 23.568], [9.123, 9.19, 18.15], [5.458, 10.306, 23.851], [3.797, 8.984, 17.892], [7.294, 10.568, 17.887], [6.574, 8.556, 23.558], [5.757, 1.754, 12.878], [5.434, 7.927, 11.993], [8.12, 10.414, 15.066], [7.721, 8.392, 19.518], [0.128, 1.835, 20.215], [2.434, 8.91, 19.596], [1.853, 9.917, 15.154], [4.393, 1.626, 14.281], [0.852, 2.858, 17.05], [3.404, 6.955, 12.795], [3.936, 3.388, 14.076], [2.632, 1.771, 15.601], [5.378, 2.7, 18.411], [5.221, 1.389, 15.98], [1.321, 3.383, 20.321], [4.043, 5.721, 15.83], [10.118, 7.097, 16.006], [9.538, 3.893, 17.478], [5.518, 8.996, 16.57], [2.604, 5.012, 14.089], [10.445, 4.744, 19.481], [5.999, 5.684, 16.222], [8.435, 8.138, 16.431], [6.844, 8.879, 15.328], [1.344, 6.807, 19.587], [6.242, 6.452, 17.824], [4.631, 10.697, 18.847], [3.521, 1.721, 17.66], [10.44, 6.799, 21.643], [6.864, 1.433, 20.386], [6.697, 6.867, 14.953], [9.023, 8.515, 21.295], [0.323, 8.323, 14.836], [10.382, 10.205, 21.791], [10.083, 4.112, 11.763], [7.774, 5.234, 19.721]]}, "notes_on_the_results": {"known_limit": "Where our DFT code holds a lanthanide's 4f shell in the core, it uses pslibrary's PAW files with an added f projector. That projector was set by agreement with VASP, so a repeat in VASP isn't wholly independent. "}, "run_times": ["melt and quench of 2 cells with the learned potential PET-MAD, 64 runs (180 atoms): 2,581 to 5,042 s each on 4 vCPUs (AMD EPYC, Intel Xeon).", "r²SCAN relaxation in our DFT code, 128 runs (180 atoms): 157 to 736 s each on 16 vCPUs (AMD EPYC, Intel Xeon).", "HSE06 single point in our DFT code, 4 runs (180 atoms): 952 to 1,019 s each on 16 vCPUs (AMD EPYC)."]}